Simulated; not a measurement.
{"formula": "AgGeNbO5", "space_group": "C2/c", "property": "orbital make-up of the electronic states", "method": {"name": "r²SCAN, with Löwdin's projections of the states", "program": "our DFT code", "known_error": "In our tests on 61 crystals, our DFT code and VASP agreed within 0.05 eV on a centre and 1 point on a share nine times in ten, but another choice of orbitals often changes a share by 10 to 60% of itself, and typically moves a centre by 0.1 eV, or by 0.3 for an early metal's d and 0.7 for a metal's p."}, "notes": ["Our DFT code projects the states on free atoms' orbitals, made orthogonal by Löwdin's method, and our own script averages over energy, so counts and shares are approximate.", "A shell's centre is the mean energy of the middle 80% of its filled states, over all its element's atoms, and its marks are the means around their 10% and 90% points. Its count includes its share of the bonds, so a formally empty shell has one too.", "What a shell has below the lowest energy that is counted, as in the 2s bands of N, O and F, is left out, so its count can be short.", "Energies are from the valence-band top, and states are counted down to −12 eV, or −17 for Ge 4s. A shell may have gaps between its marks, so its centre is a mean and needn't be a level. Weight in a distant band can pull a mark far out, and the centre too.", "The shares of the highest filled and the lowest empty state are means over any states that are degenerate with them. Those within 0.3 eV can differ, since a flatter band nearby can outweigh that state.", "The rest of the states lies in shells that aren't named, such as most elements' outer s, or in no orbital, as between the atoms. Most metals' empty p shells aren't projected on, so their neighbours' counts and shares take in part of that weight.", "The remaining notes are on the crystal's structure and ground state.", "r²SCAN puts Cu's and Ag's filled d levels too high, so such a compound's gap is typically 0.8 to 1.5 eV too narrow, and can close."], "values": {"filled_shells": {"Ag 4d": {"electrons_per_atom": 9.9, "centre_eV": -1.14, "lower_mark_eV": -2.9, "upper_mark_eV": -0.3}, "Ge 4s": {"electrons_per_atom": 0.5, "centre_eV": -8.19, "lower_mark_eV": -8.6, "upper_mark_eV": -6.6}, "Ge 4p": {"electrons_per_atom": 0.9, "centre_eV": -5.15, "lower_mark_eV": -6.2, "upper_mark_eV": -2.7}, "Nb 4d": {"electrons_per_atom": 2.5, "centre_eV": -4.79, "lower_mark_eV": -6.7, "upper_mark_eV": -2.6}, "O 2p": {"electrons_per_atom": 5.0, "centre_eV": -3.44, "lower_mark_eV": -6.2, "upper_mark_eV": -1.4}}, "shares_within_0.3_eV_of_the_valence_band_top_percent": {"Ag 4d": 64, "O 2p": 32, "Nb 4d": 2, "the rest": 2}, "shares_within_0.3_eV_of_the_conduction_band_bottom_percent": {"Nb 4d": 77, "O 2p": 14, "Ge 4s": 3, "Ge 4p": 2, "the rest": 4}, "shares_of_the_highest_filled_state_percent": {"Ag 4d": 61, "O 2p": 37, "the rest": 2}, "shares_of_the_lowest_empty_state_percent": {"Nb 4d": 76, "O 2p": 12, "Ge 4s": 6, "Ag 4d": 1, "the rest": 5}}, "structure": {"cell": {"a": 6.872, "b": 9.044, "c": 7.458, "beta": 114.95}, "sites": [["Ag", "4e", 0, 0.3287, 0.25], ["Ge", "4e", 0, 0.6853, 0.25], ["Nb", "4a", 0, 0, 0], ["O", "4e", 0, 0.0629, 0.25], ["O", "8f", 0.0988, 0.2029, 0.6147], ["O", "8f", 0.1987, 0.4327, 0.9109]], "relaxed_in": "r²SCAN", "starting_structure": "a calculated one from the Alexandria database"}, "ground_state": {"method": "r²SCAN", "program": "our DFT code", "energy_above_hull_meV_per_atom": 25, "magnetic_order": "none"}, "run_times": {"this_property": ["Our DFT code, r²SCAN single point with density of states (16 atoms, 100 k-points, 968-point k-mesh for the density of states): 32 s on 16 vCPUs (AMD EPYC)."]}}